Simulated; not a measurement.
{"formula": "K2Zn(CN)4", "space_group": "Fd-3m", "property": "the elastic constants, and the bulk, shear and Young's moduli, in a hybrid", "method": {"name": "small strains in a hybrid, starting from the crystal as relaxed in PBE0", "program": "dft", "run_in": "PBE0", "as_run": ["The DFT code strained the relaxed crystal in PBE0. Its stresses are corrected for a coarse k-mesh by runs of r²SCAN."], "in_general": "The crystal is strained slightly along each independent direction, in the hybrid that relaxed it and its own magnetic order. Each cell's atoms are relaxed on a coarse k-mesh, and r²SCAN's change of stress on a fine one corrects for that, except in a magnetic or correlated insulator, or where a strain nearly closes r²SCAN's gap. The moduli are Hill's means at 0 K. The DFT code relaxes the crystal and each strained cell's atoms, and gives the stresses. Our own scripts combine them and fit the constants."}, "notes": ["The DFT code strained the relaxed crystal in PBE0. Its stresses are corrected for a coarse k-mesh by runs of r²SCAN."], "structure": {"origin_choice": 2, "cell": {"a": 12.627}, "sites": [["K", "16c", 0, 0, 0], ["Zn", "8b", 0.375, 0.375, 0.375], ["C", "32e", 0.2828, 0.2828, 0.2828], ["N", "32e", 0.2299, 0.2299, 0.2299]], "relaxed_in": "PBE0", "starting_structure": "a calculated one from the Materials Project"}, "values": {"bulk_modulus_in_GPa": 17, "shear_modulus_in_GPa": 5, "Young's_modulus_in_GPa": 13}, "notes_on_the_results": {"notes": ["Elastic constants in GPa (atoms relaxed under strains of about 1%): C₁₁ = 25.2, C₁₂ = 13.0, C₄₄ = 4.0.", "A polycrystal, by Hill's mean: bulk modulus 17.1 GPa, shear modulus 4.8 GPa, Young's modulus 13.1 GPa, Poisson's ratio 0.37.", "Held at the hybrid's lattice and not its own, and with its atoms relaxed, r²SCAN gives a bulk modulus of 16.1 GPa and a shear modulus of 4.6 GPa."]}, "run_times": {"this_calculation": ["r²SCAN relaxation in a fixed cell for the elastic constants, 3 runs (22 atoms, 4×4×4 k-mesh): from 10 s (4 steps) to 16 s (5 steps) on 16 vCPUs (AMD EPYC), summing to 41 s.", "PBE0 relaxation in a fixed cell for the elastic constants, 2 runs (22 atoms, 2×2×2 k-mesh, 2 steps): 14 to 17 s each on 16 vCPUs.", "r²SCAN single point for the elastic constants, 4 runs (22 atoms): from 10 s (2×2×2 k-mesh) to 26 s (4×4×4 k-mesh) on 4 vCPUs (Intel Xeon), summing to 74 s.", "Together these used 24 vCPU-minutes."]}}